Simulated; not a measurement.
{"formula": "Fe2MnGa", "space_group": "Fm-3m", "property": "relaxed structure and ground state", "method": {"name": "PBE", "program": "VASP 6.6.1", "in_general": "The crystal is relaxed with density functional theory in VASP, a plane-wave PAW code, using PBE, a GGA functional, with spin. DFT starts from a learned potential's guess (PET-MAD or PET-OMat) where that lies near the starting structure, and from the starting structure too where the guess goes far. A few collinear magnetic orders are tried wherever a moment survives, and the relaxation keeps the starting symmetry unless such an order lowers it. All this is at 0 K, for perfectly ordered crystals, without zero-point energy, spin–orbit coupling, a Hubbard U or long-range dispersion forces. VASP gives the energies, forces and stresses, and our own optimiser moves the atoms and the cell, with the stress corrected for the finite cutoff."}, "structure": {"cell": {"a": 5.695}, "sites": [["Fe", "8c", 0.25, 0.25, 0.25], ["Mn", "4a", 0, 0, 0], ["Ga", "4b", 0.5, 0.5, 0.5]], "relaxed_in": "PBE", "starting_structure": "a calculated one from the Materials Project", "before_relaxation": {"space_group": "Fm-3m", "cell": {"a": 5.693}, "sites": [["Fe", "8c", 0.25, 0.25, 0.25], ["Mn", "4a", 0, 0, 0], ["Ga", "4b", 0.5, 0.5, 0.5]]}}, "values": {"volume_Å3_per_atom": 11.54, "density_g_per_cm3": 8.5, "formation_energy_eV_per_atom": -0.066, "band_gap_eV": 0.0, "magnetic_order": "antiferromagnetic", "net_spin_moment_μB_per_formula_unit": 0.0, "largest_atomic_spin_moment_μB": 2.3}, "notes_on_the_results": {"notes": ["Relaxed Fe₂MnGa: space group Fm-3m, 4 atoms in the primitive cell, 11.54 Å³ per atom, 8.50 g/cm³", "Neighbours: Fe has 4 Mn at 2.47 Å, 4 Ga at 2.47 Å and 6 Fe at 2.85 Å. Mn has 8 Fe at 2.47 Å and 6 Ga at 2.85 Å. Ga has 8 Fe at 2.47 Å and 6 Mn at 2.85 Å.", "Formation energy: −0.066 eV per atom, from ferromagnetic bcc Fe (space group Im-3m), α-Mn (space group I-43m, taken as ferrimagnetic, unlike the real metal) and α-Ga (space group Cmce).", "Magnetism: antiferromagnetic, with no net moment. Spins are opposed in 2/3 of the Mn–Mn pairs at 4.03 Å and in none at 5.69 Å. The spins form alternating (100) layers, 2.8 Å apart. The moments within atomic spheres, whose radii are about 0.4 of each atom's shortest bond and so grow with it, are Mn ±2.30 μB.", "This is the lowest state found from 13 collinear starts. On the structure relaxed from parallel spins, rougher runs with fewer k-points give the states these energies in meV per Mn, by the share of Mn–Mn pairs that are opposed: this order (2/3 at 4.03 Å), −18.9; half at 4.03 Å, −16.9; parallel, 0; no moments, +735. With the full k-points, and relaxed only where that promised a gain, this state lies 18.1 meV per Mn below parallel spins. Relaxing this order promised next to no gain, so its structure is the one to which the parallel start relaxed.", "Band gap (PBE): none, as the valence and conduction bands overlap, by at least 0.19 eV. The density of states at the Fermi level, averaged over about 0.1 eV, is 0.22 per eV per atom."]}, "run_times": {"this_calculation": ["The learned potential PET-OMat, first guess at the structure, which DFT may not use (4 atoms): 9 s on 4 vCPUs (AMD EPYC).", "VASP, PBE single point, 16 runs: from 13 s (4 atoms, 8×8×8 k-mesh, light settings) to 2.8 min (8 atoms, 1,372 k-points, spin-polarised) on 16 vCPUs, summing to 16 min.", "The learned potential PET-OMat, finite-difference Hessian to precondition DFT's relaxation, 4 runs (4 atoms): 7 to 10 s each on 4 vCPUs (Intel Xeon), summing to 32 s.", "VASP, PBE relaxation, 5 runs (4 atoms, spin-polarised): from 53 s (13×13×13 k-mesh, 2 steps) to 2.6 min (7×7×7 k-mesh, 4 steps) on 16 vCPUs, summing to 7.4 min.", "VASP, PBE single point with band energies (8 atoms, 1,372 k-points, bands at 504 k-points, spin-polarised): 18 min on 16 vCPUs (AMD EPYC).", "Together these used 11 vCPU-hours."]}}